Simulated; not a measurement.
{"material": "amorphous Al₀.₇Ga₀.₃O₁.₅ on monolayer WSe₂", "family": "amorphous insulators on monolayer channels", "design": {"channel": "WSe2", "host": "Al", "guest": "Ga", "share": 0.3, "nitrogen": 0}, "what": "one periodic stack of amorphous Al₀.₇Ga₀.₃O₁.₅ and monolayer WSe₂, with two interfaces", "formula": "Al42Ga18W12H8O94Se24", "method": "A stack is periodic, with one perfect trigonal prismatic sheet of 12 formula units between the two faces of a film of the insulator. The film was melted and quenched alone by the learned potential PET-MAD, with every mass set to 25 u, and four hydrogens on each face, which extra anions balance (two H₂O in an oxide). Restraints kept it within 21 Å, the anions apart, and each hydrogen on an anion near its face. That potential, with D3's dispersion, laid the sheet on the film and set the stack's height. Then r²SCAN+rVV10 relaxed its atoms for up to about eight steps at Γ, and r²SCAN at one other k-point lined up the sheet and the film's middle by the potentials at their atoms. The insulator's edges are medians over 6 cells of the glass alone, which PET-MAD quenched and r²SCAN relaxed. They are from PBE0 with 1/ε∞ of exact exchange, in one snapshot of PET-MAD's zero-point and 300 K vibrations. The sheet is cut from the 2H crystal, as r²SCAN+rVV10 relaxes that. Its edges are the free sheet's in HSE06, each moved as spin–orbit coupling moves r²SCAN's. The code is our DFT code, but for the crystal, the spin–orbit shifts and the glass's ε∞, which are VASP's.", "check_against_measurements": {"summary": "This method failed its check, against 20 barriers for holes by photoemission on MoS₂ and WS₂ of one or more layers. A change of insulator was 1.31 eV off (root mean square), where 0.5 was allowed and predicting no change gives 1.28. The values were 1.0 eV off, and the worst, one each of TiO₂ and ZnO, 2.5 eV. Three changes of channel on silica were 0.95 eV off, against 0.57. Six conduction edges by internal photoemission were from 0.4 eV too low to 1.4 eV too high. These figures are from before hydrogen was tethered to the anions in the melt. The channel's gap, which the barrier for electrons subtracts, is unchecked, as are the density, the permittivity and the bonds.", "properties": {}}, "caveats": ["The barriers rest on the dipoles of the film's faces, which the potential and the assumed amount of hydrogen set, and the standard errors leave that out. The potential feels no long-range field, and nothing keeps a film unpolarised. So a stack's barriers are for the film's middle, between faces whose own can differ by 2 eV. An insulator that is grown on a sheet may meet it quite differently, and its screening of the sheet's gap isn't included.", "A stack has a gap if r²SCAN gives it over 0.3 eV at its one k-point. The others are averaged in, and the mean is unsound if they are the majority.", "By our own rule, a cell is partly crystallised if its cations' strongest Bragg peak is over half a perfect crystal's. Glassy ones have 0.15 to 0.4 of it, and some lie between.", "The hybrid's gaps of these glasses can miss those of real films by about 2 eV either way. Silica's is 9.9 eV against a measured 8.9 (Afanas'ev and Stesmans, 2000).", "The quick quench leaves defects in some films, such as molecules of water, or silicon with under four anions."], "this_stack": {"electron_barrier_ev": -0.017, "hole_barrier_ev": 4.464, "r2scan_gap_at_one_k_point_ev": 1.672}, "mean_of_all_stacks": {"electron_barrier_ev": 0.31, "hole_barrier_ev": 4.136, "percent_with_a_gap": 100.0}, "partly_crystallised": false, "strongest_bragg_peak_of_the_cations": 0.315, "closest_pair_across_without_hydrogen": {"atoms": "Se–O", "angstrom": 2.92}, "hydrogens_on_no_anion": 0, "oxygens_with_two_or_more_hydrogens": 0, "quench_ps": 14.7, "structure_from_learned_potential": {"lattice_angstrom": [[11.424, 0.0, 0.0], [-5.712, 9.894, 0.0], [0.0, 0.0, 25.646]], "sites_fractional": [["W", 0.1631, 0.6972, 0.0536], ["Se", 0.8307, 0.3633, 0.9889], ["Se", 0.8303, 0.3642, 0.1185], ["W", 0.3301, 0.0297, 0.0539], ["Se", 0.9971, 0.698, 0.9887], ["Se", 0.9961, 0.6961, 0.1186], ["W", 0.1643, 0.1967, 0.0548], ["Se", 0.8324, 0.8651, 0.9893], ["Se", 0.8286, 0.8614, 0.1192], ["W", 0.3295, 0.5305, 0.0532], ["Se", 0.9961, 0.1973, 0.9913], ["Se", 0.997, 0.1974, 0.1193], ["W", 0.4963, 0.8639, 0.0529], ["Se", 0.1627, 0.5306, 0.9887], ["Se", 0.1644, 0.5317, 0.1188], ["W", 0.4964, 0.363, 0.0531], ["Se", 0.1638, 0.03, 0.9897], ["Se", 0.1642, 0.0299, 0.1195], ["W", 0.6637, 0.6986, 0.0526], ["Se", 0.3289, 0.3622, 0.9888], ["Se", 0.332, 0.3657, 0.1186], ["W", 0.8295, 0.0287, 0.0547], ["Se", 0.4962, 0.6972, 0.9878], ["Se", 0.4965, 0.6976, 0.117], ["W", 0.6635, 0.1967, 0.0539], ["Se", 0.3293, 0.8637, 0.9882], ["Se", 0.3304, 0.8628, 0.1184], ["W", 0.8311, 0.5307, 0.0533], ["Se", 0.4967, 0.1955, 0.9887], ["Se", 0.4972, 0.1978, 0.1184], ["W", 0.9971, 0.8637, 0.0544], ["Se", 0.6639, 0.5302, 0.9881], ["Se", 0.6637, 0.5321, 0.1163], ["W", 0.9975, 0.3654, 0.0544], ["Se", 0.6649, 0.0305, 0.9889], ["Se", 0.6621, 0.0295, 0.1186], ["O", 0.2781, 0.128, 0.7556], ["O", 0.8794, 0.9863, 0.5525], ["O", 0.966, 0.7538, 0.4496], ["Ga", 0.8491, 0.8351, 0.689], ["O", 0.8566, 0.5267, 0.4978], ["Al", 0.1108, 0.9942, 0.7474], ["O", 0.473, 0.8327, 0.6345], ["Ga", 0.1614, 0.5995, 0.3423], ["Al", 0.9866, 0.0077, 0.3804], ["O", 0.6639, 0.6628, 0.4638], ["Al", 0.2334, 0.6438, 0.7799], ["O", 0.7719, 0.7514, 0.7512], ["O", 0.8175, 0.2962, 0.7661], ["Ga", 0.0683, 0.0913, 0.5708], ["O", 0.7099, 0.1121, 0.5914], ["O", 0.0623, 0.2694, 0.7351], ["Al", 0.0366, 0.6959, 0.7106], ["O", 0.4004, 0.1064, 0.3618], ["Al", 0.5514, 0.1139, 0.3428], ["Al", 0.6747, 0.2136, 0.7267], ["Al", 0.1078, 0.3202, 0.3595], ["O", 0.2051, 0.3927, 0.5335], ["Al", 0.0323, 0.6644, 0.4871], ["Al", 0.7478, 0.8272, 0.5737], ["Al", 0.7118, 0.0023, 0.415], ["Al", 0.3967, 0.8839, 0.2766], ["O", 0.836, 0.7339, 0.5682], ["O", 0.8359, 0.3102, 0.2832], ["O", 0.8483, 0.1333, 0.671], ["Al", 0.0058, 0.7981, 0.5949], ["O", 0.5633, 0.8074, 0.7881], ["O", 0.8611, 0.5258, 0.6075], ["Al", 0.2752, 0.6079, 0.4602], ["O", 0.7478, 0.8371, 0.2696], ["Ga", 0.4964, 0.4691, 0.4462], ["O", 0.9966, 0.6021, 0.2357], ["O", 0.0672, 0.1302, 0.8827], ["Al", 0.933, 0.2412, 0.7834], ["O", 0.5893, 0.7774, 0.5441], ["O", 0.0662, 0.5835, 0.7534], ["O", 0.4083, 0.5674, 0.4664], ["Ga", 0.6158, 0.4994, 0.2388], ["O", 0.5079, 0.846, 0.2353], ["Al", 0.0088, 0.1568, 0.6811], ["O", 0.488, 0.6707, 0.3152], ["O", 0.3598, 0.924, 0.5573], ["O", 0.8326, 0.5399, 0.8272], ["O", 0.003, 0.0071, 0.7007], ["Al", 0.4585, 0.7642, 0.3639], ["Al", 0.5894, 0.6859, 0.76], ["O", 0.2533, 0.5045, 0.7882], ["O", 0.018, 0.406, 0.6063], ["O", 0.7033, 0.0189, 0.4842], ["O", 0.5497, 0.604, 0.2166], ["Ga", 0.9266, 0.4725, 0.7971], ["Ga", 0.3913, 0.0749, 0.725], ["O", 0.3398, 0.7473, 0.7276], ["O", 0.6944, 0.4112, 0.211], ["O", 0.1108, 0.3383, 0.4319], ["O", 0.611, 0.4604, 0.5448], ["O", 0.0098, 0.3804, 0.8296], ["Al", 0.3172, 0.0296, 0.5942], ["Ga", 0.8459, 0.4451, 0.2465], ["O", 0.0001, 0.8427, 0.2714], ["Al", 0.9163, 0.0071, 0.8426], ["O", 0.8513, 0.3499, 0.4235], ["O", 0.5707, 0.5138, 0.7783], ["O", 0.542, 0.2494, 0.7442], ["O", 0.3749, 0.4337, 0.6104], ["Al", 0.5063, 0.2275, 0.5034], ["Al", 0.8233, 0.3071, 0.3518], ["O", 0.5285, 0.6624, 0.6971], ["O", 0.4123, 0.1969, 0.5644], ["O", 0.2542, 0.7068, 0.2857], ["O", 0.7441, 0.8658, 0.6413], ["O", 0.1346, 0.9992, 0.4004], ["Al", 0.1952, 0.2971, 0.4807], ["Al", 0.7548, 0.4646, 0.6626], ["Al", 0.7337, 0.1535, 0.5244], ["O", 0.0893, 0.7258, 0.3504], ["O", 0.5909, 0.4425, 0.6543], ["O", 0.3489, 0.0378, 0.6588], ["O", 0.8734, 0.0129, 0.4273], ["O", 0.5253, 0.0749, 0.2728], ["O", 0.1341, 0.9726, 0.5836], ["O", 0.2622, 0.9119, 0.2509], ["Al", 0.8328, 0.7683, 0.299], ["O", 0.3515, 0.3686, 0.7215], ["O", 0.1042, 0.2182, 0.6223], ["O", 0.6012, 0.0325, 0.7125], ["O", 0.6689, 0.2529, 0.5071], ["Al", 0.9014, 0.0757, 0.4921], ["O", 0.9677, 0.7802, 0.6625], ["Al", 0.2492, 0.8841, 0.8142], ["Ga", 0.7583, 0.5864, 0.7762], ["O", 0.5291, 0.5005, 0.3774], ["Al", 0.5794, 0.7403, 0.2557], ["O", 0.1925, 0.8052, 0.4554], ["Al", 0.2053, 0.4227, 0.6008], ["O", 0.7487, 0.5888, 0.2973], ["O", 0.0639, 0.7055, 0.5562], ["O", 0.8499, 0.0847, 0.807], ["Al", 0.1013, 0.8294, 0.4036], ["Ga", 0.4206, 0.7837, 0.5664], ["O", 0.5659, 0.353, 0.4541], ["Al", 0.6398, 0.4498, 0.3441], ["O", 0.0463, 0.0064, 0.8062], ["Al", 0.557, 0.7342, 0.4753], ["O", 0.584, 0.8275, 0.414], ["O", 0.0818, 0.1298, 0.5005], ["O", 0.7075, 0.1174, 0.3709], ["O", 0.7657, 0.5275, 0.3975], ["Al", 0.4267, 0.4902, 0.3237], ["O", 0.659, 0.3034, 0.349], ["O", 0.9109, 0.2379, 0.5079], ["Al", 0.4902, 0.8863, 0.7553], ["O", 0.2576, 0.6243, 0.5904], ["O", 0.7951, 0.8611, 0.8719], ["O", 0.4066, 0.9735, 0.7781], ["O", 0.2502, 0.9894, 0.8626], ["O", 0.1337, 0.6822, 0.6579], ["Ga", 0.8524, 0.2654, 0.6272], ["O", 0.2403, 0.7372, 0.8326], ["Ga", 0.4859, 0.3696, 0.5924], ["Al", 0.9897, 0.373, 0.4614], ["O", 0.8768, 0.827, 0.3649], ["Ga", 0.2037, 0.1103, 0.8471], ["O", 0.2968, 0.6565, 0.3936], ["Al", 0.2263, 0.4144, 0.7317], ["O", 0.4991, 0.4015, 0.2921], ["Ga", 0.318, 0.1342, 0.4139], ["O", 0.8442, 0.5631, 0.7169], ["O", 0.3908, 0.0734, 0.4707], ["Al", 0.3397, 0.9054, 0.489], ["Al", 0.0647, 0.5811, 0.601], ["Ga", 0.462, 0.4985, 0.673], ["Al", 0.7439, 0.4075, 0.4492], ["O", 0.3238, 0.2854, 0.4474], ["Al", 0.7829, 0.5576, 0.5524], ["O", 0.7372, 0.3026, 0.6669], ["Al", 0.3021, 0.684, 0.6629], ["Al", 0.4385, 0.3241, 0.7677], ["O", 0.1251, 0.8468, 0.7533], ["O", 0.0276, 0.4219, 0.3519], ["Ga", 0.6576, 0.9793, 0.6495], ["O", 0.1001, 0.5484, 0.4768], ["O", 0.3914, 0.7741, 0.4916], ["O", 0.2415, 0.5002, 0.6721], ["O", 0.0324, 0.151, 0.346], ["O", 0.4649, 0.9106, 0.341], ["Ga", 0.1041, 0.7471, 0.2746], ["O", 0.26, 0.4242, 0.3323], ["Ga", 0.8005, 0.6941, 0.419], ["O", 0.3536, 0.2879, 0.8319], ["H", 0.5437, 0.1472, 0.2489], ["H", 0.2692, 0.9967, 0.2607], ["H", 0.0079, 0.8847, 0.238], ["H", 0.5801, 0.9324, 0.2233], ["H", 0.1099, 0.4308, 0.8256], ["H", 0.0696, 0.1731, 0.9156], ["H", 0.3723, 0.3624, 0.8546], ["H", 0.7063, 0.8415, 0.8607]]}, "structure_after_r2scan": {"lattice_angstrom": [[11.424, 0.0, 0.0], [-5.712, 9.894, 0.0], [0.0, 0.0, 25.646]], "sites_fractional": [["W", 0.2248, 0.7627, 0.0499], ["Se", 0.8916, 0.43, 0.9852], ["Se", 0.8905, 0.4294, 0.1157], ["W", 0.3913, 0.0954, 0.049], ["Se", 0.0577, 0.7624, 0.9848], ["Se", 0.0583, 0.7629, 0.1153], ["W", 0.2256, 0.263, 0.0505], ["Se", 0.891, 0.9295, 0.9859], ["Se", 0.8912, 0.9281, 0.1159], ["W", 0.3907, 0.5958, 0.0501], ["Se", 0.0577, 0.2649, 0.9874], ["Se", 0.0587, 0.2637, 0.1158], ["W", 0.5579, 0.9295, 0.0495], ["Se", 0.2243, 0.5962, 0.9849], ["Se", 0.2257, 0.5978, 0.116], ["W", 0.5583, 0.4294, 0.0499], ["Se", 0.2245, 0.0966, 0.9848], ["Se", 0.2256, 0.0956, 0.115], ["W", 0.7247, 0.7625, 0.0499], ["Se", 0.3912, 0.4293, 0.9848], ["Se", 0.3917, 0.4294, 0.1153], ["W", 0.8906, 0.0953, 0.0512], ["Se", 0.5578, 0.7622, 0.9846], ["Se", 0.5583, 0.7632, 0.1144], ["W", 0.7247, 0.2626, 0.0502], ["Se", 0.391, 0.9283, 0.9841], ["Se", 0.3917, 0.9299, 0.1147], ["W", 0.8912, 0.5961, 0.0503], ["Se", 0.559, 0.2631, 0.9844], ["Se", 0.5561, 0.2607, 0.1145], ["W", 0.0581, 0.9292, 0.0501], ["Se", 0.7251, 0.5962, 0.9846], ["Se", 0.7249, 0.5968, 0.1149], ["W", 0.0585, 0.4321, 0.051], ["Se", 0.7259, 0.0964, 0.985], ["Se", 0.7232, 0.0953, 0.1157], ["O", 0.2616, 0.1119, 0.7543], ["O", 0.8648, 0.9679, 0.553], ["O", 0.9537, 0.742, 0.4508], ["Ga", 0.8312, 0.8156, 0.6906], ["O", 0.8416, 0.5124, 0.4976], ["Al", 0.0941, 0.9769, 0.7502], ["O", 0.457, 0.8148, 0.6354], ["Ga", 0.1475, 0.593, 0.3425], ["Al", 0.976, 0.9974, 0.3811], ["O", 0.6512, 0.6503, 0.4648], ["Al", 0.2159, 0.6251, 0.7811], ["O", 0.7563, 0.7327, 0.7531], ["O", 0.801, 0.2762, 0.7668], ["Ga", 0.054, 0.0757, 0.5716], ["O", 0.6952, 0.0951, 0.5915], ["O", 0.0454, 0.2506, 0.7361], ["Al", 0.0194, 0.6778, 0.7122], ["O", 0.3904, 0.0899, 0.366], ["Al", 0.5412, 0.1024, 0.3438], ["Al", 0.6572, 0.1945, 0.7278], ["Al", 0.0994, 0.311, 0.3603], ["O", 0.1919, 0.3758, 0.5359], ["Al", 0.0189, 0.6516, 0.4878], ["Al", 0.7316, 0.8092, 0.5742], ["Al", 0.6994, 0.9882, 0.4147], ["Al", 0.3906, 0.8778, 0.276], ["O", 0.8144, 0.7103, 0.5694], ["O", 0.8285, 0.3093, 0.2834], ["O", 0.8318, 0.1146, 0.6717], ["Al", 0.9866, 0.7791, 0.5957], ["O", 0.5439, 0.7883, 0.79], ["O", 0.8445, 0.5056, 0.6081], ["Al", 0.263, 0.5981, 0.4594], ["O", 0.7379, 0.8281, 0.2722], ["Ga", 0.4815, 0.4564, 0.4443], ["O", 0.9931, 0.5991, 0.235], ["O", 0.0418, 0.1117, 0.8839], ["Al", 0.9153, 0.2198, 0.7844], ["O", 0.5731, 0.7606, 0.545], ["O", 0.0485, 0.5649, 0.755], ["O", 0.3944, 0.5552, 0.4662], ["Ga", 0.612, 0.4952, 0.2366], ["O", 0.499, 0.8376, 0.235], ["Al", 0.9919, 0.137, 0.6825], ["O", 0.4756, 0.6593, 0.3141], ["O", 0.3429, 0.9058, 0.5586], ["O", 0.8156, 0.5189, 0.8284], ["O", 0.9843, 0.9875, 0.7036], ["Al", 0.4456, 0.7521, 0.3628], ["Al", 0.5741, 0.6685, 0.7629], ["O", 0.2362, 0.4865, 0.7891], ["O", 0.0023, 0.3884, 0.6079], ["O", 0.6896, 0.0022, 0.4843], ["O", 0.5443, 0.5989, 0.2158], ["Ga", 0.9099, 0.4516, 0.7988], ["Ga", 0.373, 0.0548, 0.7259], ["O", 0.3222, 0.7288, 0.7285], ["O", 0.6932, 0.4112, 0.2083], ["O", 0.1, 0.3276, 0.4332], ["O", 0.5922, 0.4204, 0.5471], ["O", 0.9926, 0.3585, 0.8307], ["Al", 0.2995, 0.0106, 0.5953], ["Ga", 0.8413, 0.444, 0.2455], ["O", 0.9931, 0.8377, 0.2721], ["Al", 0.8951, 0.9833, 0.8435], ["O", 0.8418, 0.3391, 0.4231], ["O", 0.5535, 0.4945, 0.78], ["O", 0.5244, 0.2297, 0.7452], ["O", 0.3623, 0.4209, 0.6126], ["Al", 0.5002, 0.2284, 0.5073], ["Al", 0.8135, 0.2965, 0.3514], ["O", 0.5176, 0.6491, 0.6993], ["O", 0.3927, 0.1781, 0.5671], ["O", 0.2463, 0.7016, 0.2872], ["O", 0.7296, 0.8494, 0.6419], ["O", 0.124, 0.9903, 0.4023], ["Al", 0.1821, 0.2839, 0.4822], ["Al", 0.7398, 0.4468, 0.6639], ["Al", 0.7185, 0.1372, 0.5241], ["O", 0.0778, 0.7182, 0.3509], ["O", 0.5767, 0.4275, 0.6564], ["O", 0.3341, 0.0157, 0.6596], ["O", 0.8605, 0.9977, 0.4282], ["O", 0.5162, 0.0684, 0.2738], ["O", 0.1161, 0.9539, 0.5853], ["O", 0.2568, 0.9035, 0.2488], ["Al", 0.8252, 0.7594, 0.2995], ["O", 0.3356, 0.3524, 0.7229], ["O", 0.0891, 0.1998, 0.6243], ["O", 0.5848, 0.0134, 0.7135], ["O", 0.6571, 0.2384, 0.5061], ["Al", 0.887, 0.059, 0.4928], ["O", 0.9485, 0.7602, 0.6633], ["Al", 0.2331, 0.8663, 0.8162], ["Ga", 0.7411, 0.567, 0.7781], ["O", 0.5225, 0.4927, 0.3763], ["Al", 0.5711, 0.7329, 0.2552], ["O", 0.1811, 0.7953, 0.4565], ["Al", 0.1907, 0.4069, 0.6027], ["O", 0.7445, 0.5806, 0.2968], ["O", 0.0469, 0.6883, 0.5575], ["O", 0.8316, 0.0614, 0.8062], ["Al", 0.0891, 0.82, 0.4047], ["Ga", 0.4037, 0.767, 0.5669], ["O", 0.5553, 0.3439, 0.4536], ["Al", 0.6335, 0.4414, 0.3426], ["O", 0.0303, 0.9855, 0.8095], ["Al", 0.5436, 0.7219, 0.4755], ["O", 0.5703, 0.8134, 0.4136], ["O", 0.0682, 0.1155, 0.5015], ["O", 0.6987, 0.1064, 0.3712], ["O", 0.7578, 0.5183, 0.3968], ["Al", 0.4196, 0.4797, 0.3221], ["O", 0.6481, 0.2922, 0.3507], ["O", 0.8966, 0.222, 0.5079], ["Al", 0.4727, 0.8673, 0.7563], ["O", 0.2413, 0.6077, 0.5918], ["O", 0.7759, 0.8327, 0.8705], ["O", 0.3892, 0.9547, 0.7791], ["O", 0.2349, 0.973, 0.8636], ["O", 0.1153, 0.6623, 0.6593], ["Ga", 0.8362, 0.247, 0.6282], ["O", 0.2245, 0.7193, 0.8334], ["Ga", 0.4662, 0.3474, 0.597], ["Al", 0.977, 0.3597, 0.4621], ["O", 0.8689, 0.8164, 0.3659], ["Ga", 0.1816, 0.091, 0.8541], ["O", 0.2848, 0.6458, 0.3931], ["Al", 0.209, 0.3961, 0.7329], ["O", 0.496, 0.3951, 0.2906], ["Ga", 0.3094, 0.1229, 0.417], ["O", 0.8281, 0.5449, 0.7183], ["O", 0.3814, 0.0671, 0.4749], ["Al", 0.3289, 0.8965, 0.49], ["Al", 0.0474, 0.5631, 0.6019], ["Ga", 0.4482, 0.4847, 0.6757], ["Al", 0.7317, 0.3946, 0.4471], ["O", 0.3122, 0.2745, 0.4492], ["Al", 0.7647, 0.5346, 0.5529], ["O", 0.7206, 0.2839, 0.6681], ["Al", 0.2845, 0.6668, 0.6636], ["Al", 0.4169, 0.301, 0.7693], ["O", 0.1084, 0.8291, 0.7544], ["O", 0.0207, 0.4137, 0.3525], ["Ga", 0.6413, 0.9611, 0.6501], ["O", 0.0877, 0.5362, 0.4774], ["O", 0.379, 0.7624, 0.4919], ["O", 0.2257, 0.4833, 0.6735], ["O", 0.0173, 0.141, 0.3479], ["O", 0.4571, 0.9012, 0.3407], ["Ga", 0.0986, 0.744, 0.2737], ["O", 0.2538, 0.4055, 0.3341], ["Ga", 0.7885, 0.6824, 0.4196], ["O", 0.333, 0.2661, 0.8337], ["H", 0.5433, 0.1405, 0.249], ["H", 0.2671, 0.9924, 0.2512], ["H", 0.0005, 0.8834, 0.2396], ["H", 0.567, 0.9197, 0.2184], ["H", 0.0927, 0.4084, 0.8278], ["H", 0.0461, 0.1656, 0.914], ["H", 0.3623, 0.3401, 0.858], ["H", 0.6856, 0.818, 0.8661]]}, "definitions": "The barrier for holes is the channel's valence edge less the insulator's, and that for electrons is the insulator's conduction edge less the channel's. By our own rule, the glass's valence edge passes over one filled level for every 20 anions, which in oxides usually puts it 0.2 to 0.7 eV under the highest, and with nitrogen can put it further. Its conduction edge passes over up to as many empty levels that are spread over fewer than ten atoms.", "run_times": ["r²SCAN and HSE06 on the channel in our DFT code, 2 runs (3 to 12 atoms): 24 to 45 s each on 16 vCPUs (AMD EPYC, Intel Xeon).", "melt, quench and vibrations of the glass with PET-MAD, 6 runs (125 atoms): 1,809 to 3,033 s each on 4 vCPUs (AMD EPYC, Intel Xeon).", "r²SCAN relaxation of the glass in our DFT code, 6 runs (125 atoms): 130 to 569 s each on 16 vCPUs (AMD EPYC).", "levels of the glass in our DFT code, once with HSE06 and twice with dielectric-dependent PBE0, 6 runs (125 atoms): 205 to 572 s each on 16 vCPUs (AMD EPYC, Intel Xeon).", "melt and quench of the film with PET-MAD, 16 runs (162 atoms): 1,930 to 3,237 s each on 4 vCPUs (AMD EPYC).", "relaxation of the sheet on the film with PET-MAD and D3, 16 runs (198 atoms): 364 to 980 s each on 4 vCPUs (AMD EPYC).", "r²SCAN+rVV10 relaxation of the stack in our DFT code, 16 runs (198 atoms): 70 to 210 s each on 16 vCPUs (AMD EPYC, Intel Xeon)."]}